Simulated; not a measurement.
{"formula": "Ti2CrCoIr2Ga2", "space_group": "P-4m2", "property": "optical response and colour of a metal", "method": {"name": "r²SCAN", "program": "dft", "known_error": "In our tests on 21 metals, its reflectance near 633 nm missed the measured one by 4 percentage points in the median, but by 19 to 28 in copper, TiN and AuAl₂, and in an earlier test by 38 in VN."}, "notes": ["The spectrum is that of independent particles, without local fields or spin–orbit coupling. The free electrons' damping isn't calculated, but taken as 0.1 eV. The transitions between bands are smeared by 0.1 eV, and their lifetimes, which would smooth peaks and dips, are left out.", "A reflectance is a flat surface's at normal incidence, and the colour is that of its mirror reflection in daylight. They and ε are means over polarisations. The film is free-standing and has that mean ε, and the sunlight is AM1.5G. The sphere is far smaller than the wavelength, and a value for a range is a mean over photon energy.", "These are the figures of the magnetic order that is given, and can change much with that order. The plasma energy and colour can be far off if the moments are false.", "The remaining notes are on the crystal's structure and ground state.", "r²SCAN can give a metal moments that are too large, or that the real one lacks, and can choose the wrong order."], "caution": "Some of these results are doubtful; see the notes after them.", "values": {"unscreened_plasma_energy_of_free_electrons_eV": null, "polarisation_of_plasmon_and_onset": "none, as they are those of the mean ε", "lowest_plasmon_eV": null, "interband_onset_eV": null, "reflectance_percent": {"450 nm": 51, "550 nm": 50, "633 nm": 48, "650 nm": 48}, "permittivity_at_633_nm": {"ε1": 18, "ε2": 19}, "interband_ε2": {"0.5 eV": 18, "0.75 eV": 19, "1 eV": 21, "1.25 eV": 18, "1.5 eV": 18, "2 eV": 19, "3 eV": 27, "5 eV": 13}, "colour_CIELAB": {"L*": 76, "a*": 0, "b*": -2, "C*": 2}, "sunlight_absorbed_by_an_opaque_piece_percent": 50, "daylight_through_a_10_nm_film_percent": 19, "width_of_hyperbolic_range_eV": 0.0, "absorption_of_a_small_sphere_in_water_um2_per_um3": {"400 to 700 nm": 6.9, "700 to 1350 nm": 2.8}, "mean_interband_ε2_from_800_to_2500_nm": 19}, "structure": {"cell": {"a": 4.265, "c": 6.093}, "sites": [["Ti", "2g", 0, 0.5, 0.258], ["Cr", "1a", 0, 0, 0], ["Co", "1c", 0.5, 0.5, 0.5], ["Ir", "1b", 0.5, 0.5, 0], ["Ir", "1d", 0, 0, 0.5], ["Ga", "2g", 0, 0.5, 0.7418]], "relaxed_in": "r²SCAN", "starting_structure": "a calculated one from the Open Quantum Materials Database"}, "ground_state": {"method": "r²SCAN", "program": "dft", "energy_above_hull_meV_per_atom": 0, "magnetic_order": "ferrimagnetic"}, "notes_on_the_results": {"notes": ["In this method it is a semimetal, whose few free carriers depend on how the Fermi level is smeared. Their plasma energy comes out about 1.1 eV (1.0 across c and 1.2 along c), which is too rough to count as a value, and the plasmon gets none either.", "Up to 8 eV, the mean ε₂ of the transitions between bands has local peaks of 22 at 0.9 eV and 27 at 3.0 eV. It is already over 1 at 0.3 eV, the lowest energy that is looked at, so no onset is given.", "At 633 nm, depending on the polarisation, it reflects 50% across c and 45% along c, a contrast of 5 points.", "The absorption of a small sphere of it in water has no strong, clear peak between 0.5 and 5 eV, but rises to 40 μm² per μm³ by 5 eV. The sphere's plasmon needs ε₁ near −3.5 and a small ε₂.", "From 4.05 eV to 4.25 eV, ε₁ is negative for one polarisation and positive for another, and that is the widest of several such stretches. But to count as hyperbolic it has to be larger in size than ε₂ in both, and no such range is 0.05 eV wide. Within that stretch it comes nearest at 4.13 eV, where ε is −0.39 + 17i across c and 0.44 + 19i along c."]}, "run_times": {"this_property": ["r²SCAN single point with independent-particle optics (8 atoms, 768 k-points, 384-point k-mesh for the optics, 123 bands, k·p interpolation between the k-points, spin-polarised): 2.7 min on 4 vCPUs (AMD EPYC)."]}}